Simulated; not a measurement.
{"formula": "K2Cu2PaSe4", "space_group": "C2/m", "property": "effective masses", "method": {"name": "r²SCAN+rVV10 without spin–orbit coupling or phonons, as the bare bands' conductivity masses, averaged over each edge's carriers at 300 K", "program": "The DFT code and BoltzTraP2 26.3.1", "known_error": "We have no test on magnets or on bands as narrow as its holes', whose masses depend strongly on the functional, and whose real carriers often hop as small polarons."}, "notes": ["A carrier's mass is the harmonic mean over directions.", "The distance to the next band is the least at one k-point, among the states within 0.1 eV of the edge.", "The masses are averaged over magnetic domains.", "The moments are held in their order, which a real crystal may have lost at 300 K. Another order, even of nearly the same energy, can halve or double a heavy mass.", "Values are capped at 50 mₑ. A heavier mass is only rough, and the interpolation's noise can make it far too light.", "In reality an actinide's 5f bands are much changed by spin–orbit coupling and by correlation, which are left out, so the figures for any edge that is made of them are only a rough guide.", "The remaining notes are on the crystal's structure and ground state.", "Few compounds of Pa have been made, so a missing competing phase is likelier than usual.", "A partly filled 5f shell has several states in r²SCAN, and a calculation can end in one that is up to 0.1 eV per atom above the lowest, with another gap and another ranking of the magnetic orders.", "r²SCAN puts the filled 5f levels of protactinium too high and the empty ones too low, so the real gap may be much wider than r²SCAN's.", "With spin–orbit coupling a gap in r²SCAN+rVV10 is usually too narrow, so it needn't be nearer the real one than the gap without.", "r²SCAN+rVV10 can choose the wrong magnetic order, or give one to a crystal that really has none."], "caution": "Some of these results are doubtful; see the notes after them.", "structure": {"cell": {"a": 14.848, "b": 4.097, "c": 7.801, "beta": 109.84}, "sites": [["K", "4i", 0.1366, 0, 0.5635], ["Cu", "4i", 0.3173, 0, 0.0092], ["Pa", "2a", 0, 0, 0], ["Se", "4i", 0.2024, 0, 0.1826], ["Se", "4i", 0.4782, 0, 0.2419]], "relaxed_in": "r²SCAN+rVV10", "starting_structure": "a calculated one from the Alexandria database"}, "values": {"electron_mass_mₑ": 1.9, "electron_masses_by_direction_mₑ": {"at 4° from c": 0.82, "along b": 3.6, "at 4° from the normal to the bc plane": 9.4}, "electron_density_of_states_mass_mₑ": 2.2, "effective_density_of_conduction_states_at_300_K_per_cm3": 8.1e+19, "distance_to_the_next_conduction_band_of_its_spin_eV": 0.2, "hole_mass_mₑ": "over 50", "hole_masses_by_direction_mₑ": {"along b": 35, "at 2° from a": "over 50", "at 2° from the normal to the ab plane": "over 50"}, "hole_density_of_states_mass_mₑ": 21, "effective_density_of_valence_states_at_300_K_per_cm3": 2.4e+21, "distance_to_the_next_valence_band_of_its_spin_eV": 0.53}, "ground_state": {"method": "r²SCAN+rVV10", "program": "dft", "energy_above_hull_meV_per_atom": 7, "magnetic_order": "antiferromagnetic"}, "notes_on_the_results": {"notes": ["Holes: 35.4 mₑ along b, 67 at 2° from a and 610 at 2° from the normal to the ab plane, with a harmonic mean of 67. Their density-of-states mass, with all bands and valleys, is 20.8 mₑ. At the edge's own wavevector, the next band of its spin lies 1.14 eV lower. Among the states within 0.1 eV of the edge, that vertical distance falls to about 0.53 eV.", "The gap of these bands, 0.58 eV, is well under HSE06's, 1.64, so their edges may be other states than the real ones, or have other shapes.", "The magnetic cell is twice as large as the crystal's primitive cell. That folds the bands, so the next band can be the same one, brought from another wavevector.", "The remaining notes are on the crystal's structure and ground state.", "The ground state's moments on protactinium are the spins alone, without the orbital moments that spin–orbit coupling brings. The real moments on protactinium, and their order, may be quite different, or they may vanish.", "Against the structure on which the magnetic orders were first compared, the lowest one's relaxation strains the crystal by up to 2.3% and shifts atoms by up to 0.04 Å.", "The ground state's band edges weren't searched for again with spin–orbit coupling, so its gap with that may be too wide."]}, "run_times": {"this_property": ["r²SCAN+rVV10 single point with band energies, 5 runs (18 atoms, 240 k-points, spin-polarised): from 86 s (bands at 297 k-points) to 5.3 min (bands at 320 k-points) on 16 vCPUs, summing to 18 min.", "BoltzTraP2, band interpolation and Boltzmann transport (18 atoms, 8 bands, 565 irreducible k-points): 5 s on 4 vCPUs (AMD EPYC).", "Together these used 4.7 vCPU-hours."]}}